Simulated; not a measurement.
{"formula": "CaNiSiN", "space_group": "P4/nmm", "property": "electric field gradients and quadrupole couplings", "method": {"name": "r²SCAN", "program": "our DFT code", "known_error": "In our tests on 74 crystals, 83 quadrupole couplings of various elements lay typically 10% from the measured ones, and within 25% four times in five, though small ones can be far off."}, "notes": ["The gradients are for atoms at rest. Vzz is the tensor's principal value of largest size. A coupling is the size of eQVzz/h, for the isotope's tabulated quadrupole moment Q (Stone, IAEA, INDC(NDS)-0833, 2021).", "The gradient at Ni is less sure than the known error says. In our repeats of gradients over 0.3 × 10²¹ V/m² that passed our other checks, our DFT code's and VASP's sizes differed by over a quarter at 17 of 48 sites of Ni and 12 of 44 of Ir, against 4% of all others."], "caution": "Some of these results are doubtful; see the notes after them.", "structure": {"origin_choice": 2, "cell": {"a": 3.592, "c": 8.622}, "sites": [["Ca", "2c", 0.25, 0.25, 0.3636], ["Ni", "2a", 0.75, 0.25, 0], ["Si", "2c", 0.25, 0.25, 0.8371], ["N", "2c", 0.25, 0.25, 0.6415]], "relaxed_in": "r²SCAN", "starting_structure": "a calculated one, made by putting other elements into a structure from the Materials Project or the Crystallography Open Database and relaxing it with the learned potential PET-OMat"}, "values": {"sites": {"Ca": {"Vzz_1e21_V_per_m2": 1.62, "asymmetry": 0.0, "isotope": "43Ca", "quadrupole_coupling_size_MHz": 1.6, "highest_NQR_line_MHz": 0.343}, "Ni": {"Vzz_1e21_V_per_m2": -1.09, "asymmetry": 0.0, "isotope": "61Ni", "quadrupole_coupling_size_MHz": 4.26, "highest_NQR_line_MHz": 2.13}, "Si": {"Vzz_1e21_V_per_m2": -6.28, "asymmetry": 0.0}, "N": {"Vzz_1e21_V_per_m2": -0.71, "asymmetry": 0.0, "Vzz_axis": "along c (towards a neighbouring Si)", "isotope": "14N", "quadrupole_coupling_size_MHz": 0.352, "highest_NQR_line_MHz": 0.264}}}, "ground_state": {"method": "r²SCAN", "program": "our DFT code", "energy_above_hull_meV_per_atom": 4, "magnetic_order": "none"}, "notes_on_the_results": {"notes": ["By Löwdin's projections, N's p orbital along the axis of Vzz holds 1.44 electrons, and the two across it 1.47 each on average. These counts move charge from anions to cations, so they compare only between sites with like neighbours, and to about 0.03 electron. In our tests an imbalance of under 0.2 electron followed the gradient poorly.", "At Ca, Ni and Si, a coarser mesh of k-points may change the gradient by up to a quarter, or by 0.04 × 10²¹ V/m² where it is small."]}, "run_times": {"this_property": ["Our DFT code, r²SCAN single point with electric field gradients (8 atoms, 3,468 k-points): 12 s on 16 vCPUs (AMD EPYC).", "Our DFT code, r²SCAN single point with electric field gradients (8 atoms, 1,620 k-points): 19 s on 4 vCPUs (AMD EPYC).", "Our DFT code, r²SCAN single point (8 atoms, 768 k-points): 14 s on 4 vCPUs (AMD EPYC).", "Together these used 5.4 vCPU-minutes."]}}